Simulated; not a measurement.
{"material": "amorphous SiO₂/largely crystalline HfO₂ with an oxide layer of 50% La and 50% Zr, at 3.6×10¹⁴ cations/cm²", "family": "thinner and thicker dipole layers between amorphous silica and largely crystalline hafnia", "design": {"dopant": "La", "codopant": "Zr", "share": 50, "cations": 4}, "added_cations_1e14_per_cm2": {"La": 1.81, "Zr": 1.81}, "method": "Learned potentials made this structure. NEP89 quenched the two films, and PET-MAD relaxed them, and then, with every mass set to 25 u, melted the middle of the stack at 5000 K, held it at 3200 K for 4.5 ps, cooled it to 1400 K in 9 ps and then to 100 K, and relaxed it. r²SCAN at 500 eV (PAW, Γ point, dipole correction) then relaxed it for up to 12 steps, towards 0.12 eV/Å. Atoms tagged 0 stayed where the potentials put them, and those tagged 2 moved as one body. The undoped stacks' and crystalline oxides' values were calculated beforehand in the DFT code, with the same PAW files. A threshold shift is the vacuum step of a blank, which is the same stack with a layer of HfO₂, less this stack's. The blank's layer has as many cations as this one. What HSE06 adds to the blank is taken from a blank with eight. No cell was tested for whether bonds still join the silica to the hafnia.", "check_against_measurements": "At this dose the method failed its check. With La, Al and Y, mean shifts from the blank were 0.165 V off, where predicting no shift gives 0.166, though the three came out in the measured order. From the stack with no layer, which wasn't the check's zero, they were 0.05 V off. The measured values were interpolated or scaled from other doses, and the other elements and quantities are unchecked at this one. Measured with La alone, in other stacks: −55 mV for each 10¹⁴/cm² (Suarez-Segovia et al., IEEE Electron Device Letters), and −0.35 V from a cap of unknown dose (Sato et al., VLSI Symposium 2008). No measured shift was compared for Zr.", "limits": "There is no silicon channel, gate metal or fixed charge, and the layer was put at the interface by hand. The potentials have no explicit long-range electrostatics. PET-MAD's energies favour large dipoles more than r²SCAN's do, so it probably exaggerates differences between layers. The slab's free faces can set its gap. The melt's height is fixed by an assumed volume for each oxide, which the added thickness mostly repeats.", "note": "This is one small glass. Its step scatters from glass to glass by 0.6 to 1.2 V, depending on the layer, so only the mean of many is a prediction. A state's shares are as the DFT code divides it among the atoms, and another division would give other shares.", "zero_of_the_shifts": "The blank only adds HfO₂ to HfO₂, which should shift nothing, yet its vacuum step lies 0.21 ± 0.05 V from that of the stack with no layer, for an unknown cause. So the zero of these shifts is unsure by about that much, and those from the blank were mostly more negative than the measured ones.", "threshold_shift_of_all_cells_V": {"mean": -0.257, "standard_error": 0.071, "cells": 127, "mean_from_the_stack_with_no_layer": -0.046}, "r2SCAN": {"vacuum_step_hafnia_less_silica_eV": -0.75, "slab_gap_eV": 4.477, "highest_filled_state_shares": {"O": 0.95, "Si": 0.0, "Hf": 0.04, "Zr": 0.0, "La": 0.0}, "lowest_empty_state_shares": {"O": 0.38, "Si": 0.01, "Hf": 0.15, "Zr": 0.44, "La": 0.01}, "threshold_shift_V": -0.5, "largest_force_left_eV_per_angstrom": 0.479, "dopants": {"La": {"effective_coordination_number": 4.39, "oxygen_bond_angstrom": 2.39, "share_of_its_oxygens_on_Si": 0.6, "share_of_its_oxygens_on_Hf": 0.5}, "Zr": {"effective_coordination_number": 4.77, "oxygen_bond_angstrom": 2.051, "share_of_its_oxygens_on_Si": 0.33, "share_of_its_oxygens_on_Hf": 0.67}}, "Si_O_Si_bridges": 44, "oxygens_on_one_Si": 8, "O_O_bonds": 0}, "structure_from_the_learned_potentials": {"cell_angstrom": [10.5, 10.5, 28.0], "elements": "O O Si O O O O O O Si Si Si Si O O Si O Si O O O Si Si O O Si O O Si O O O O Si O Si Si O O Si O O O O O O O O Si O O O Si O O O O Si Si Si Si O Si Si O O O O O Si O O Hf O O Hf O Hf Hf O O O Hf Hf O O Hf O Hf O Hf O O O Hf O Hf O O O O O Hf O O O O O O O O O O O O O O O O Hf O O Hf Hf O O O Hf O O Hf Hf O O O Hf O O Hf Hf O Hf Hf Hf O O O O O Zr La La O Zr O", "tags": "11001001010010001110111011101010100111100110100101100101011000010011101021212121212121112222221211111221222211121111211111121122221122221221212211111111111", "positions_angstrom": [[2.493, 9.566, 12.694], [4.539, 8.357, 10.093], [0.344, 5.976, 6.359], [9.718, 9.804, 5.547], [4.182, 3.432, 10.894], [4.152, 6.838, 8.045], [7.251, 0.693, 5.431], [9.325, 4.796, 11.433], [0.529, 8.757, 7.666], [6.999, 10.393, 11.582], [0.458, 9.596, 9.038], [3.5, 6.407, 6.618], [5.938, 5.968, 13.361], [6.832, 5.11, 6.909], [0.654, 3.058, 8.09], [5.507, 4.121, 6.777], [6.897, 10.374, 9.94], [9.336, 8.6, 11.281], [7.818, 5.45, 9.366], [6.113, 8.684, 8.051], [2.856, 4.504, 9.238], [4.475, 4.402, 9.556], [8.081, 5.717, 10.979], [4.323, 5.068, 6.162], [0.256, 8.358, 12.045], [1.823, 8.602, 11.578], [4.389, 3.072, 15.977], [5.189, 3.599, 8.285], [0.689, 2.058, 9.332], [5.562, 2.706, 5.905], [6.534, 6.707, 14.689], [8.28, 10.356, 7.635], [7.198, 1.405, 12.177], [6.818, 10.139, 8.318], [4.544, 0.043, 5.515], [2.584, 3.549, 10.546], [4.331, 3.342, 14.355], [5.764, 9.787, 12.402], [9.609, 9.196, 9.802], [5.759, 1.071, 6.068], [3.595, 9.379, 7.666], [4.91, 5.801, 10.272], [6.956, 5.491, 12.142], [9.48, 6.137, 7.288], [2.722, 3.317, 13.972], [8.721, 3.647, 7.639], [3.735, 7.748, 5.656], [1.674, 9.257, 10.077], [0.486, 8.895, 6.032], [10.058, 2.486, 10.4], [8.514, 7.249, 11.103], [1.92, 6.02, 6.836], [4.563, 8.34, 8.47], [7.411, 3.259, 13.97], [1.916, 9.595, 5.587], [10.343, 4.935, 14.811], [0.292, 7.362, 5.462], [4.276, 7.083, 11.084], [6.618, 1.886, 13.612], [8.717, 0.44, 6.163], [3.476, 9.358, 6.037], [0.119, 4.393, 5.88], [10.071, 3.192, 6.874], [10.345, 3.589, 11.567], [9.642, 1.796, 6.162], [0.574, 0.648, 8.662], [2.674, 7.204, 11.405], [2.087, 2.057, 10.155], [5.014, 2.151, 13.487], [8.234, 5.179, 7.776], [8.405, 9.661, 12.038], [5.866, 0.78, 7.665], [6.666, 5.78, 21.042], [8.361, 5.511, 16.887], [4.917, 6.893, 20.751], [6.726, 6.829, 16.77], [6.664, 4.407, 22.514], [4.937, 4.293, 18.427], [1.418, 3.116, 22.142], [4.998, 4.735, 13.85], [3.168, 4.407, 22.513], [6.706, 0.244, 18.845], [8.417, 8.366, 22.138], [3.149, 1.488, 16.967], [1.419, 9.621, 20.555], [1.395, 0.331, 17.024], [8.363, 4.175, 18.391], [8.532, 2.814, 16.677], [3.166, 5.78, 21.039], [3.166, 9.657, 22.514], [10.167, 0.533, 21.038], [10.167, 4.409, 22.515], [3.167, 1.966, 22.568], [6.667, 7.216, 22.567], [1.432, 9.387, 18.459], [1.418, 4.371, 20.558], [10.134, 6.846, 17.344], [10.066, 5.52, 18.908], [2.829, 6.279, 15.169], [3.101, 0.633, 15.048], [1.334, 7.98, 16.927], [8.415, 4.371, 20.559], [8.417, 3.116, 22.141], [6.586, 8.219, 18.356], [10.167, 1.968, 22.566], [3.166, 7.216, 22.564], [4.917, 1.645, 20.751], [10.167, 7.219, 22.566], [6.735, 0.919, 14.927], [4.718, 8.262, 16.532], [1.36, 5.474, 17.091], [8.415, 9.621, 20.554], [10.205, 3.003, 18.594], [10.135, 8.221, 18.794], [6.519, 2.996, 18.178], [3.176, 0.296, 18.826], [8.416, 6.896, 20.75], [3.167, 5.537, 18.872], [6.713, 5.458, 18.914], [6.829, 1.366, 16.968], [10.181, 0.238, 18.922], [3.3, 2.996, 18.465], [10.209, 1.479, 17.22], [6.666, 0.53, 21.041], [1.5, 2.934, 16.634], [3.211, 8.28, 18.647], [10.166, 9.659, 22.507], [1.418, 8.366, 22.138], [4.916, 9.618, 20.557], [1.418, 1.648, 20.751], [8.382, 9.326, 18.444], [1.501, 4.048, 18.489], [4.918, 4.369, 20.556], [6.668, 1.966, 22.567], [6.667, 9.657, 22.513], [4.917, 8.364, 22.14], [8.51, 0.26, 17.023], [8.416, 1.647, 20.75], [3.166, 0.53, 21.042], [3.19, 6.882, 17.104], [1.416, 6.896, 20.749], [4.898, 9.443, 18.372], [10.166, 5.781, 21.042], [4.918, 3.115, 22.14], [10.215, 1.557, 15.133], [10.262, 2.815, 12.962], [8.538, 8.004, 16.792], [4.975, 7.085, 12.568], [4.981, 0.468, 16.973], [1.743, 4.678, 15.196], [1.469, 1.085, 13.655], [4.586, 9.474, 14.254], [4.983, 5.699, 17.005], [9.214, 3.282, 14.724], [1.394, 4.152, 11.461]]}, "structure_after_r2SCAN": {"cell_angstrom": [10.5, 10.5, 28.0], "elements": "O O Si O O O O O O Si Si Si Si O O Si O Si O O O Si Si O O Si O O Si O O O O Si O Si Si O O Si O O O O O O O O Si O O O Si O O O O Si Si Si Si O Si Si O O O O O Si O O Hf O O Hf O Hf Hf O O O Hf Hf O O Hf O Hf O Hf O O O Hf O Hf O O O O O Hf O O O O O O O O O O O O O O O O Hf O O Hf Hf O O O Hf O O Hf Hf O O O Hf O O Hf Hf O Hf Hf Hf O O O O O Zr La La O Zr O", "tags": "11001001010010001110111011101010100111100110100101100101011000010011101021212121212121112222221211111221222211121111211111121122221122221221212211111111111", "positions_angstrom": [[2.439, 9.397, 12.604], [4.522, 8.367, 10.085], [0.344, 5.976, 6.359], [9.718, 9.804, 5.547], [4.2, 3.472, 10.864], [4.152, 6.838, 8.045], [7.251, 0.693, 5.431], [9.38, 4.913, 11.315], [0.529, 8.757, 7.666], [7.131, 10.334, 11.512], [0.458, 9.596, 9.038], [3.5, 6.407, 6.618], [5.881, 5.789, 13.167], [6.832, 5.11, 6.909], [0.654, 3.058, 8.09], [5.507, 4.121, 6.777], [6.987, 10.332, 9.899], [9.33, 8.508, 11.225], [7.793, 5.46, 9.318], [6.113, 8.684, 8.051], [2.892, 4.504, 9.166], [4.5, 4.413, 9.521], [8.043, 5.716, 10.907], [4.323, 5.068, 6.162], [0.242, 8.095, 11.905], [1.796, 8.445, 11.488], [4.39, 2.815, 15.713], [5.189, 3.599, 8.285], [0.691, 2.065, 9.348], [5.562, 2.706, 5.905], [6.583, 6.452, 14.441], [8.28, 10.356, 7.635], [7.297, 1.383, 11.984], [6.818, 10.139, 8.318], [4.544, 0.043, 5.515], [2.616, 3.579, 10.492], [4.295, 3.154, 14.093], [5.909, 9.677, 12.272], [9.609, 9.125, 9.756], [5.759, 1.071, 6.068], [3.595, 9.379, 7.666], [4.969, 5.813, 10.169], [6.894, 5.306, 11.961], [9.48, 6.137, 7.288], [2.727, 3.11, 13.624], [8.721, 3.647, 7.639], [3.735, 7.748, 5.656], [1.67, 9.23, 10.051], [0.486, 8.895, 6.032], [10.14, 2.506, 10.518], [8.316, 7.282, 11.09], [1.92, 6.02, 6.836], [4.563, 8.34, 8.47], [7.363, 3.207, 13.782], [1.916, 9.595, 5.587], [10.15, 5.183, 14.839], [0.292, 7.362, 5.462], [4.268, 7.039, 10.996], [6.632, 1.803, 13.385], [8.717, 0.44, 6.163], [3.476, 9.358, 6.037], [0.119, 4.393, 5.88], [10.071, 3.192, 6.874], [10.42, 3.748, 11.562], [9.642, 1.796, 6.162], [0.574, 0.648, 8.662], [2.658, 7.069, 11.252], [2.107, 2.082, 10.141], [5.042, 2.032, 13.196], [8.234, 5.179, 7.776], [8.563, 9.679, 12.012], [5.866, 0.78, 7.665], [6.6, 5.38, 20.54], [8.2, 4.882, 16.302], [4.851, 6.494, 20.249], [6.661, 6.376, 16.48], [6.599, 4.007, 22.012], [4.812, 3.881, 17.899], [1.353, 2.716, 21.64], [4.93, 4.572, 13.629], [3.102, 4.008, 22.011], [6.628, -0.167, 18.388], [8.352, 7.967, 21.636], [3.059, 1.151, 16.58], [1.354, 9.222, 20.053], [1.3, -0.036, 16.472], [8.266, 3.752, 17.982], [8.374, 2.369, 16.416], [3.1, 5.38, 20.538], [3.101, 9.257, 22.012], [10.101, 0.134, 20.536], [10.101, 4.01, 22.013], [3.101, 1.566, 22.067], [6.601, 6.816, 22.065], [1.335, 8.988, 17.94], [1.353, 3.971, 20.056], [10.136, 6.399, 16.707], [10.0, 5.117, 18.324], [2.74, 5.99, 14.632], [3.092, 0.553, 14.639], [1.277, 7.616, 16.382], [8.349, 3.972, 20.057], [8.352, 2.716, 21.64], [6.518, 7.844, 17.943], [10.101, 1.568, 22.064], [3.1, 6.816, 22.063], [4.851, 1.245, 20.25], [10.101, 6.819, 22.064], [6.708, 0.751, 14.61], [4.648, 7.915, 16.1], [1.459, 5.108, 16.611], [8.35, 9.221, 20.052], [10.16, 2.591, 18.132], [10.122, 7.817, 18.254], [6.41, 2.59, 17.873], [3.084, -0.096, 18.331], [8.351, 6.496, 20.248], [3.125, 5.152, 18.405], [6.656, 5.119, 18.37], [6.757, 0.978, 16.648], [10.12, -0.17, 18.431], [3.182, 2.606, 18.07], [10.105, 1.091, 16.746], [6.601, 0.131, 20.54], [1.418, 2.587, 16.127], [3.114, 7.887, 18.171], [10.1, 9.26, 22.006], [1.352, 7.967, 21.636], [4.851, 9.218, 20.055], [1.353, 1.248, 20.249], [8.368, 8.875, 17.966], [1.418, 3.673, 17.992], [4.852, 3.969, 20.054], [6.602, 1.566, 22.066], [6.602, 9.258, 22.011], [4.852, 7.964, 21.638], [8.438, -0.188, 16.551], [8.351, 1.247, 20.248], [3.101, 0.131, 20.54], [3.133, 6.519, 16.626], [1.351, 6.496, 20.248], [4.815, 9.045, 17.9], [10.1, 5.382, 20.54], [4.852, 2.715, 21.638], [9.942, 1.493, 14.722], [10.461, 3.262, 13.087], [8.46, 7.482, 16.391], [4.956, 6.994, 12.47], [4.894, 0.077, 16.496], [1.564, 4.511, 14.616], [1.312, 0.957, 13.472], [4.592, 9.372, 14.029], [4.87, 5.332, 16.523], [9.02, 3.406, 14.719], [1.445, 4.291, 11.34]]}, "run_times": ["melt and quench of 2 cells with the learned potential PET-MAD, 64 runs (155 atoms): 3,767 to 5,596 s each on 4 vCPUs (AMD EPYC, Intel Xeon).", "r²SCAN relaxation, 128 runs (155 atoms): 109 to 782 s each on 16 vCPUs (AMD EPYC, Intel Xeon).", "HSE06 single point, 3 runs (155 atoms): 532 to 714 s each on 16 vCPUs (AMD EPYC, Intel Xeon)."]}